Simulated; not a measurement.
{"formula": "GaAs", "space_group": "F-43m", "property": "the optical frequencies, with the atoms that move in each", "method": {"name": "lattice dynamics at Γ, starting from the crystal as relaxed in r²SCAN0", "program": "our DFT code", "run_in": "r²SCAN0", "as_run": ["Our DFT code calculated the vibrations at Γ by perturbation theory in r²SCAN0, for the relaxed crystal."], "in_general": "The harmonic frequencies at the zone centre of the primitive cell are calculated in the ground state's own method and magnetic order, for a metal or an insulator. They leave out the longitudinal shift, anharmonicity and the rest of the zone, so they can't show that a crystal is stable. Against 15 or more crystals' measurements, r²SCAN's and HSE06's highest frequency was typically 2 or 3% off, more if soft. Our DFT code gives the force constants, or VASP the forces on displaced atoms, from which our own scripts take them. The scripts impose the crystal's symmetry and the acoustic sum rule, and find the modes."}, "notes": ["Our DFT code calculated the vibrations at Γ by perturbation theory in r²SCAN0, for the relaxed crystal."], "structure": {"cell": {"a": 5.641}, "sites": [["Ga", "4a", 0, 0, 0], ["As", "4c", 0.25, 0.25, 0.25]], "relaxed_in": "r²SCAN0", "starting_structure": "a measured one from the Crystallography Open Database"}, "values": {"lowest_optical_vibration_at_Γ_in_cm⁻¹": 275, "highest_vibration_at_Γ_without_the_longitudinal_shift_in_cm⁻¹": 275}, "notes_on_the_results": {"notes": ["Optical vibrations at Γ in cm⁻¹: 275 (×3). Its kinetic energy is 52% Ga and 48% As. In a polar crystal these are the transverse frequencies.", "Each element's frequency in cm⁻¹, if one of its atoms moved in every primitive cell, all in step, with the other atoms held, as a root mean square over sites and directions: Ga 198 and As 191. That leaves out the forces between an atom and its own copies, the nearest 4.0 Å away, so an atom that moved alone could be far faster. The root mean square of all the frequencies at Γ, with the three acoustic ones as zero, is 194 cm⁻¹."]}, "run_times": {"this_calculation": ["Our DFT code, r²SCAN0 DFPT Γ-point phonons with their ground state (2 atoms, 8×8×8 k-mesh): 64 s on 16 vCPUs (Intel Xeon)."]}}